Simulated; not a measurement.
{"material": "amorphous P₀.₈Be₀.₂O₂.₂ on InAlAs₂", "family": "amorphous insulators on silicon, germanium and other cubic channels", "design": {"channel": "InAlAs2", "host": "P", "guest": "Be", "share": 0.2, "nitrogen": 0}, "what": "one periodic stack of amorphous P₀.₈Be₀.₂O₂.₂ and InAlAs₂(001), with two interfaces", "formula": "Al24Be10In24As40O122P40", "method": "A stack is periodic, with two abrupt interfaces on InAlAs₂(001), and has no native oxide, interlayer, hydrogen or fixed charge. Both of the channel's faces end in Al and In. The insulator has just enough extra anions to take the electrons of the faces' cut bonds. The channel is an unstrained, ordered cell of eight atoms, and not a random alloy. The insulator was melted and quenched between the faces by the learned potential PET-MAD, with every mass set to 25 u, under restraints that keep the channel whole, its back bonds free of anions, the anions apart and the film unpolarised. Then r²SCAN relaxed it for up to about eight steps at one k-point, with the channel's inner planes held, and lined up the two sides by the potentials at their atoms. The insulator's edges are medians over 6 cells of the glass alone, which PET-MAD quenched and r²SCAN relaxed. They are from PBE0 with 1/ε∞ of exact exchange, in one snapshot of PET-MAD's zero-point and 300 K vibrations. The channel's edges are HSE06's at r²SCAN's lattice, with the valence edge raised as spin–orbit coupling raises r²SCAN's. The code is our DFT code, but for the channel's lattice and spin–orbit shift and the glass's ε∞, which are VASP's.", "check_against_measurements": {"summary": "This method failed its check, against internal photoemission from one group on 12 channels and photoemission from seven groups on silicon. Between channels, a change in the insulator's conduction edge over the channel's valence edge was 0.68 eV off (root mean square), where 0.5 was allowed and predicting no change gives 0.70. A change of insulator was 0.69 eV off for electrons, against 0.64, and 0.87 for holes, against 0.92. Without silica, both were about twice as far off as predicting no change. Against internal photoemission, the conduction edges of insulators other than silica lay 0.5 eV too low on silicon, on average, and 0.5 eV too high on germanium. Barriers for holes were 0.7 eV too high on average, and Al₂O₃'s and HfO₂'s on silicon 0.9 to 2.3 eV too high. Nine of the alloy channels weren't compared, SiGe among them. The channel's gap, which the barrier for electrons subtracts, is unchecked, as are the density, the permittivity and the bonds.", "properties": {}}, "caveats": ["The potential feels no long-range field, and it sets where the ions near the interface end up, and so the interface's dipole. Melting eight pairs again in r²SCAN moved their mean barriers by up to 0.7 eV, and the standard errors leave that out.", "A stack has a gap if r²SCAN gives it over 0.3 eV at its one k-point. The others are averaged in, and the mean is unsound if they are the majority.", "By our own rule, a cell is partly crystallised if its cations' strongest Bragg peak is over half a perfect crystal's. Glassy ones have 0.15 to 0.4 of it, and some lie between.", "The hybrid's gaps of these glasses can miss those of real films by about 2 eV either way. Silica's is 9.9 eV against a measured 8.9 (Afanas'ev and Stesmans, 2000)."], "this_stack": {"electron_barrier_ev": 3.864, "hole_barrier_ev": 4.257, "r2scan_gap_at_one_k_point_ev": 0.082}, "mean_of_all_stacks": {"electron_barrier_ev": 3.425, "hole_barrier_ev": 4.693, "percent_with_a_gap": 50.0}, "partly_crystallised": false, "strongest_bragg_peak_of_the_cations": 0.157, "mean_atom_of_the_channel_faces": {"bonds_to_insulator_anions": 2.438, "bonds_to_insulator_cations": 0.062, "bonds_along_the_face": 0.0, "share_with_under_four_bonds": 0.062}, "largest_force_left_ev_angstrom": 0.287, "quench_ps": 14.7, "structure_from_learned_potential": {"lattice_angstrom": [[11.771, 0.0, 0.0], [0.0, 11.771, 0.0], [0.0, 0.0, 37.148]], "sites_fractional": [["Al", 0.0147, 0.8955, 0.4178], ["In", 0.2383, 0.2604, 0.3932], ["Al", 0.0068, 0.516, 0.393], ["In", 0.2783, 0.7746, 0.3777], ["Al", 0.5226, 0.1076, 0.4156], ["In", 0.7571, 0.2151, 0.3898], ["Al", 0.5918, 0.5199, 0.3987], ["In", 0.7455, 0.7746, 0.3844], ["As", 0.1119, 0.3871, 0.3538], ["As", 0.3887, 0.1336, 0.3603], ["As", 0.1026, 0.8864, 0.3558], ["As", 0.4106, 0.6218, 0.355], ["As", 0.6332, 0.3687, 0.3539], ["As", 0.92, 0.1121, 0.3577], ["As", 0.6009, 0.9034, 0.3534], ["As", 0.8942, 0.6387, 0.3541], ["Al", 0.9981, 0.2502, 0.3168], ["In", 0.2555, 0.0103, 0.3184], ["Al", 0.0052, 0.7563, 0.3147], ["In", 0.2597, 0.5115, 0.3169], ["Al", 0.5019, 0.2534, 0.3177], ["In", 0.7604, 0.0098, 0.3188], ["Al", 0.5105, 0.7578, 0.3165], ["In", 0.7575, 0.5057, 0.3165], ["As", 0.1142, 0.125, 0.2773], ["As", 0.3858, 0.375, 0.2773], ["As", 0.1142, 0.625, 0.2773], ["As", 0.3858, 0.875, 0.2773], ["As", 0.6142, 0.125, 0.2773], ["As", 0.8858, 0.375, 0.2773], ["As", 0.6142, 0.625, 0.2773], ["As", 0.8858, 0.875, 0.2773], ["Al", 0.0, 0.0, 0.2376], ["In", 0.25, 0.25, 0.2376], ["Al", 0.0, 0.5, 0.2376], ["In", 0.25, 0.75, 0.2376], ["Al", 0.5, 0.0, 0.2376], ["In", 0.75, 0.25, 0.2376], ["Al", 0.5, 0.5, 0.2376], ["In", 0.75, 0.75, 0.2376], ["As", 0.1142, 0.375, 0.198], ["As", 0.3858, 0.125, 0.198], ["As", 0.1142, 0.875, 0.198], ["As", 0.3858, 0.625, 0.198], ["As", 0.6142, 0.375, 0.198], ["As", 0.8858, 0.125, 0.198], ["As", 0.6142, 0.875, 0.198], ["As", 0.8858, 0.625, 0.198], ["Al", 0.0, 0.25, 0.1584], ["In", 0.25, 0.0, 0.1584], ["Al", 0.0, 0.75, 0.1584], ["In", 0.25, 0.5, 0.1584], ["Al", 0.5, 0.25, 0.1584], ["In", 0.75, 0.0, 0.1584], ["Al", 0.5, 0.75, 0.1584], ["In", 0.75, 0.5, 0.1584], ["As", 0.1142, 0.125, 0.1188], ["As", 0.3858, 0.375, 0.1188], ["As", 0.1142, 0.625, 0.1188], ["As", 0.3858, 0.875, 0.1188], ["As", 0.6142, 0.125, 0.1188], ["As", 0.8858, 0.375, 0.1188], ["As", 0.6142, 0.625, 0.1188], ["As", 0.8858, 0.875, 0.1188], ["Al", 0.9987, 0.9988, 0.0801], ["In", 0.2515, 0.2475, 0.0775], ["Al", 0.0003, 0.5012, 0.0785], ["In", 0.246, 0.7538, 0.0772], ["Al", 0.5055, 0.9933, 0.0795], ["In", 0.7556, 0.2446, 0.0781], ["Al", 0.5034, 0.4983, 0.082], ["In", 0.754, 0.747, 0.075], ["As", 0.1133, 0.3765, 0.0399], ["As", 0.3959, 0.1208, 0.0392], ["As", 0.1035, 0.8785, 0.0377], ["As", 0.3909, 0.6187, 0.0443], ["As", 0.6268, 0.3891, 0.0444], ["As", 0.8802, 0.108, 0.0414], ["As", 0.6036, 0.8663, 0.0387], ["As", 0.8913, 0.6139, 0.0341], ["Al", 0.9818, 0.2975, 0.9925], ["In", 0.2492, 0.0048, 0.0008], ["Al", 0.9741, 0.7631, 0.9917], ["In", 0.2592, 0.499, 0.0007], ["Al", 0.5325, 0.2479, 0.0064], ["In", 0.7213, 0.0087, 0.9973], ["Al", 0.5124, 0.6815, 0.9917], ["In", 0.7619, 0.4727, 0.9901], ["O", 0.3125, 0.2795, 0.9024], ["O", 0.3194, 0.2596, 0.6033], ["P", 0.084, 0.2448, 0.5246], ["Be", 0.1757, 0.6161, 0.7329], ["O", 0.3931, 0.2577, 0.5279], ["P", 0.7801, 0.2336, 0.6053], ["O", 0.4971, 0.6759, 0.4803], ["P", 0.1154, 0.8093, 0.7694], ["O", 0.2235, 0.1072, 0.9555], ["O", 0.5862, 0.0576, 0.6803], ["O", 0.0629, 0.3437, 0.5025], ["O", 0.9766, 0.1987, 0.5464], ["P", 0.7151, 0.0348, 0.4984], ["P", 0.511, 0.4351, 0.9538], ["O", 0.3764, 0.5861, 0.6897], ["O", 0.0169, 0.2909, 0.8535], ["O", 0.172, 0.2647, 0.5557], ["O", 0.1974, 0.2797, 0.7459], ["Be", 0.8858, 0.7426, 0.7524], ["Be", 0.1446, 0.5357, 0.8876], ["O", 0.638, 0.4273, 0.9495], ["O", 0.9548, 0.7736, 0.8873], ["O", 0.0429, 0.7817, 0.9529], ["O", 0.7681, 0.7416, 0.9184], ["O", 0.2339, 0.6657, 0.9777], ["O", 0.2646, 0.6647, 0.4546], ["O", 0.8339, 0.4819, 0.4788], ["P", 0.7249, 0.7846, 0.9577], ["O", 0.9686, 0.843, 0.611], ["O", 0.618, 0.6589, 0.3924], ["O", 0.4697, 0.4667, 0.4204], ["O", 0.5728, 0.3873, 0.5345], ["O", 0.0985, 0.4788, 0.641], ["P", 0.1383, 0.0926, 0.4611], ["O", 0.383, 0.4083, 0.6476], ["Be", 0.7612, 0.2059, 0.9705], ["O", 0.6552, 0.6845, 0.9726], ["P", 0.5673, 0.9219, 0.6165], ["O", 0.46, 0.8845, 0.688], ["O", 0.8041, 0.8268, 0.5587], ["P", 0.3695, 0.5868, 0.5459], ["O", 0.8962, 0.1419, 0.8882], ["O", 0.5097, 0.2555, 0.4237], ["O", 0.3011, 0.9067, 0.4152], ["O", 0.7506, 0.9322, 0.4773], ["O", 0.6651, 0.981, 0.5369], ["O", 0.8187, 0.1164, 0.5826], ["O", 0.1412, 0.6782, 0.6331], ["O", 0.1687, 0.7038, 0.7007], ["O", 0.8505, 0.6819, 0.718], ["O", 0.1008, 0.7833, 0.435], ["O", 0.1149, 0.2814, 0.6204], ["P", 0.0225, 0.7278, 0.8529], ["O", 0.3091, 0.0165, 0.6592], ["P", 0.1001, 0.1185, 0.9442], ["O", 0.7343, 0.5699, 0.8323], ["O", 0.9407, 0.633, 0.8391], ["O", 0.4936, 0.3699, 0.4778], ["O", 0.4401, 0.8868, 0.6209], ["O", 0.7201, 0.1917, 0.638], ["O", 0.5093, 0.6245, 0.5464], ["O", 0.9061, 0.4412, 0.4173], ["P", 0.8982, 0.0929, 0.5506], ["O", 0.4626, 0.3325, 0.9748], ["O", 0.9937, 0.8172, 0.755], ["O", 0.9765, 0.5928, 0.5964], ["O", 0.8716, 0.8595, 0.4203], ["O", 0.0933, 0.5745, 0.4273], ["Be", 0.5988, 0.1355, 0.645], ["O", 0.4788, 0.5431, 0.9751], ["P", 0.9719, 0.9011, 0.6474], ["O", 0.0875, 0.2011, 0.9113], ["O", 0.8948, 0.8273, 0.6734], ["O", 0.294, 0.7158, 0.915], ["O", 0.4926, 0.2216, 0.6427], ["P", 0.5915, 0.9334, 0.6893], ["P", 0.5705, 0.6669, 0.5124], ["O", 0.0522, 0.0033, 0.45], ["O", 0.0469, 0.0035, 0.9358], ["O", 0.834, 0.3055, 0.9862], ["P", 0.8529, 0.6973, 0.6777], ["O", 0.3147, 0.7855, 0.8501], ["O", 0.1618, 0.8679, 0.8941], ["O", 0.7571, 0.6682, 0.655], ["O", 0.2603, 0.4242, 0.9515], ["P", 0.9785, 0.2408, 0.8869], ["P", 0.8277, 0.8145, 0.8883], ["O", 0.6757, 0.2664, 0.577], ["O", 0.3603, 0.3841, 0.7157], ["O", 0.0262, 0.7707, 0.5462], ["O", 0.0792, 0.6597, 0.4898], ["P", 0.4518, 0.3606, 0.5176], ["O", 0.2966, 0.7966, 0.6561], ["P", 0.4329, 0.4732, 0.6904], ["P", 0.1962, 0.2112, 0.596], ["P", 0.3109, 0.3974, 0.9142], ["O", 0.0267, 0.4116, 0.9641], ["O", 0.9745, 0.3258, 0.6724], ["O", 0.9611, 0.9851, 0.5541], ["O", 0.3329, 0.5648, 0.5823], ["O", 0.9402, 0.8234, 0.4867], ["O", 0.4464, 0.442, 0.9174], ["O", 0.7795, 0.7753, 0.8517], ["O", 0.698, 0.478, 0.4304], ["Be", 0.3542, 0.721, 0.4833], ["O", 0.6352, 0.1179, 0.4847], ["O", 0.6441, 0.1731, 0.9888], ["O", 0.3174, 0.6762, 0.5222], ["P", 0.2958, 0.7545, 0.9566], ["O", 0.6269, 0.7843, 0.5216], ["P", 0.4237, 0.3106, 0.625], ["O", 0.6754, 0.4844, 0.5865], ["O", 0.6042, 0.8436, 0.5839], ["O", 0.1388, 0.189, 0.4352], ["P", 0.3476, 0.9462, 0.4509], ["P", 0.9577, 0.449, 0.931], ["O", 0.8307, 0.806, 0.9807], ["O", 0.871, 0.316, 0.6038], ["O", 0.9152, 0.3346, 0.9128], ["O", 0.2596, 0.4859, 0.8877], ["P", 0.2259, 0.3711, 0.7216], ["O", 0.6318, 0.8763, 0.6496], ["O", 0.2577, 0.037, 0.4671], ["P", 0.6865, 0.8596, 0.5513], ["P", 0.4426, 0.355, 0.4388], ["O", 0.1513, 0.6824, 0.7683], ["P", 0.0326, 0.5906, 0.6309], ["O", 0.6533, 0.8842, 0.719], ["P", 0.2402, 0.7775, 0.8808], ["P", 0.6139, 0.384, 0.5755], ["O", 0.1326, 0.6697, 0.8696], ["O", 0.8854, 0.6392, 0.5169], ["O", 0.7904, 0.2901, 0.4452], ["O", 0.1925, 0.3385, 0.6794], ["O", 0.1832, 0.0892, 0.5951], ["Be", 0.8471, 0.0578, 0.9159], ["O", 0.0313, 0.5128, 0.9045], ["O", 0.3603, 0.8559, 0.4791], ["O", 0.6564, 0.0831, 0.4021], ["Be", 0.9496, 0.8575, 0.5707], ["O", 0.8563, 0.5187, 0.9426], ["O", 0.2438, 0.8738, 0.9582], ["O", 0.9538, 0.0222, 0.651], ["P", 0.0826, 0.3525, 0.6565], ["O", 0.1777, 0.4898, 0.7274], ["O", 0.3166, 0.334, 0.4394], ["O", 0.8018, 0.0949, 0.9522], ["O", 0.5838, 0.0437, 0.6087], ["O", 0.4923, 0.3652, 0.5927], ["Be", 0.8337, 0.8393, 0.4603], ["O", 0.8244, 0.7174, 0.7887], ["O", 0.9677, 0.6247, 0.6662], ["O", 0.6775, 0.5862, 0.5079], ["P", 0.9861, 0.7325, 0.5106], ["P", 0.3688, 0.9097, 0.6581], ["O", 0.0351, 0.1716, 0.9758], ["O", 0.4215, 0.7676, 0.9661], ["P", 0.7954, 0.6048, 0.4881], ["O", 0.0502, 0.8171, 0.8269], ["O", 0.8272, 0.0968, 0.5145], ["O", 0.4544, 0.0165, 0.4459], ["O", 0.7839, 0.6936, 0.4599], ["P", 0.1724, 0.758, 0.665], ["O", 0.0996, 0.8667, 0.6631], ["P", 0.8043, 0.4153, 0.441], ["O", 0.8192, 0.9369, 0.8958], ["O", 0.1149, 0.1324, 0.5016], ["P", 0.1377, 0.6707, 0.4508], ["Be", 0.1055, 0.8794, 0.9348], ["O", 0.3802, 0.4748, 0.5211], ["P", 0.8095, 0.6634, 0.8247], ["O", 0.659, 0.8919, 0.9534]]}, "structure_after_r2scan": {"lattice_angstrom": [[11.771, 0.0, 0.0], [0.0, 11.771, 0.0], [0.0, 0.0, 37.148]], "sites_fractional": [["Al", 0.015, 0.8728, 0.4206], ["In", 0.2402, 0.2331, 0.3937], ["Al", 0.0003, 0.4999, 0.3947], ["In", 0.2693, 0.7668, 0.379], ["Al", 0.5441, 0.1101, 0.4434], ["In", 0.7415, 0.2048, 0.3882], ["Al", 0.5897, 0.5038, 0.4037], ["In", 0.7491, 0.754, 0.3871], ["As", 0.1135, 0.3732, 0.3562], ["As", 0.3948, 0.1181, 0.3588], ["As", 0.0987, 0.8832, 0.3579], ["As", 0.4051, 0.6185, 0.3571], ["As", 0.6254, 0.3649, 0.3549], ["As", 0.9112, 0.1109, 0.3585], ["As", 0.6146, 0.8888, 0.3535], ["As", 0.8969, 0.6262, 0.3533], ["Al", 0.9945, 0.2472, 0.317], ["In", 0.2528, 0.0079, 0.3179], ["Al", 0.0037, 0.7538, 0.3155], ["In", 0.2566, 0.5063, 0.3182], ["Al", 0.4976, 0.2482, 0.3172], ["In", 0.7587, 0.0102, 0.3177], ["Al", 0.5021, 0.7536, 0.3168], ["In", 0.7522, 0.4989, 0.3166], ["As", 0.1142, 0.125, 0.2773], ["As", 0.3858, 0.375, 0.2773], ["As", 0.1142, 0.625, 0.2773], ["As", 0.3858, 0.875, 0.2773], ["As", 0.6142, 0.125, 0.2773], ["As", 0.8858, 0.375, 0.2773], ["As", 0.6142, 0.625, 0.2773], ["As", 0.8858, 0.875, 0.2773], ["Al", 0.0, 0.0, 0.2376], ["In", 0.25, 0.25, 0.2376], ["Al", 0.0, 0.5, 0.2376], ["In", 0.25, 0.75, 0.2376], ["Al", 0.5, 0.0, 0.2376], ["In", 0.75, 0.25, 0.2376], ["Al", 0.5, 0.5, 0.2376], ["In", 0.75, 0.75, 0.2376], ["As", 0.1142, 0.375, 0.198], ["As", 0.3858, 0.125, 0.198], ["As", 0.1142, 0.875, 0.198], ["As", 0.3858, 0.625, 0.198], ["As", 0.6142, 0.375, 0.198], ["As", 0.8858, 0.125, 0.198], ["As", 0.6142, 0.875, 0.198], ["As", 0.8858, 0.625, 0.198], ["Al", 0.0, 0.25, 0.1584], ["In", 0.25, 0.0, 0.1584], ["Al", 0.0, 0.75, 0.1584], ["In", 0.25, 0.5, 0.1584], ["Al", 0.5, 0.25, 0.1584], ["In", 0.75, 0.0, 0.1584], ["Al", 0.5, 0.75, 0.1584], ["In", 0.75, 0.5, 0.1584], ["As", 0.1142, 0.125, 0.1188], ["As", 0.3858, 0.375, 0.1188], ["As", 0.1142, 0.625, 0.1188], ["As", 0.3858, 0.875, 0.1188], ["As", 0.6142, 0.125, 0.1188], ["As", 0.8858, 0.375, 0.1188], ["As", 0.6142, 0.625, 0.1188], ["As", 0.8858, 0.875, 0.1188], ["Al", 0.9968, 0.9959, 0.0801], ["In", 0.2516, 0.247, 0.0772], ["Al", 0.0007, 0.5015, 0.0777], ["In", 0.2452, 0.7545, 0.077], ["Al", 0.5028, 0.0023, 0.081], ["In", 0.7512, 0.2476, 0.0786], ["Al", 0.5009, 0.4998, 0.0803], ["In", 0.7628, 0.7365, 0.0775], ["As", 0.1134, 0.3767, 0.0389], ["As", 0.3939, 0.1165, 0.0374], ["As", 0.0976, 0.8741, 0.0369], ["As", 0.3896, 0.6211, 0.0414], ["As", 0.6204, 0.3854, 0.0415], ["As", 0.8345, 0.0677, 0.0445], ["As", 0.6715, 0.9249, 0.0494], ["As", 0.8853, 0.609, 0.0324], ["Al", 0.9867, 0.305, 0.9903], ["In", 0.245, 0.9963, 0.0009], ["Al", 0.9621, 0.7628, 0.9916], ["In", 0.2556, 0.4955, 0.9972], ["Al", 0.5304, 0.2402, 0.004], ["In", 0.7082, 0.0064, 0.9849], ["Al", 0.4971, 0.6575, 0.9855], ["In", 0.7538, 0.466, 0.9881], ["O", 0.2931, 0.2742, 0.8957], ["O", 0.3024, 0.1872, 0.6085], ["P", 0.0814, 0.2089, 0.5277], ["Be", 0.1261, 0.612, 0.7348], ["O", 0.3479, 0.2416, 0.52], ["P", 0.7589, 0.2078, 0.6026], ["O", 0.5019, 0.6321, 0.4793], ["P", 0.0467, 0.8032, 0.7681], ["O", 0.216, 0.106, 0.9578], ["O", 0.584, 0.0244, 0.6809], ["O", 0.07, 0.3099, 0.506], ["O", 0.9634, 0.1662, 0.5451], ["P", 0.7099, 0.997, 0.4988], ["P", 0.5048, 0.4165, 0.9486], ["O", 0.342, 0.5648, 0.6888], ["O", 0.0301, 0.2922, 0.8554], ["O", 0.1581, 0.2205, 0.5617], ["O", 0.1567, 0.293, 0.7581], ["Be", 0.8296, 0.7084, 0.7562], ["Be", 0.1342, 0.5344, 0.885], ["O", 0.6322, 0.4166, 0.9452], ["O", 0.9411, 0.7607, 0.8867], ["O", 0.0302, 0.7809, 0.9528], ["O", 0.7537, 0.735, 0.9173], ["O", 0.2255, 0.6572, 0.9727], ["O", 0.2623, 0.6324, 0.4553], ["O", 0.8375, 0.4528, 0.4799], ["P", 0.7111, 0.7756, 0.9564], ["O", 0.9355, 0.8143, 0.6145], ["O", 0.6265, 0.6405, 0.3989], ["O", 0.4634, 0.452, 0.422], ["O", 0.5346, 0.3486, 0.5347], ["O", 0.0944, 0.4601, 0.6473], ["P", 0.1453, 0.0532, 0.4659], ["O", 0.344, 0.3572, 0.6484], ["Be", 0.766, 0.207, 0.9685], ["O", 0.6436, 0.6763, 0.9728], ["P", 0.5492, 0.8963, 0.6164], ["O", 0.4487, 0.8582, 0.6889], ["O", 0.7861, 0.7988, 0.56], ["P", 0.3645, 0.5805, 0.5524], ["O", 0.9019, 0.136, 0.8837], ["O", 0.4872, 0.2497, 0.4454], ["O", 0.3109, 0.8965, 0.4159], ["O", 0.7426, 0.8966, 0.4769], ["O", 0.6493, 0.9494, 0.5351], ["O", 0.8, 0.0872, 0.5812], ["O", 0.1189, 0.661, 0.637], ["O", 0.1395, 0.7031, 0.7037], ["O", 0.8225, 0.6455, 0.7202], ["O", 0.1076, 0.7644, 0.4376], ["O", 0.1124, 0.2668, 0.6252], ["P", 0.0075, 0.7223, 0.8509], ["O", 0.2987, 0.998, 0.6638], ["P", 0.0916, 0.1152, 0.9473], ["O", 0.7304, 0.5528, 0.8503], ["O", 0.929, 0.6277, 0.8356], ["O", 0.4241, 0.4111, 0.4842], ["O", 0.4206, 0.87, 0.6221], ["O", 0.7066, 0.1691, 0.6369], ["O", 0.5071, 0.5869, 0.5464], ["O", 0.8849, 0.433, 0.4147], ["P", 0.8862, 0.0623, 0.5515], ["O", 0.4607, 0.3135, 0.97], ["O", 0.9181, 0.8031, 0.7618], ["O", 0.966, 0.5584, 0.6006], ["O", 0.8743, 0.8285, 0.4235], ["O", 0.0769, 0.5567, 0.4316], ["Be", 0.5896, 0.1073, 0.6466], ["O", 0.4649, 0.5228, 0.97], ["P", 0.9458, 0.8758, 0.6502], ["O", 0.0784, 0.1998, 0.9152], ["O", 0.8905, 0.7945, 0.6795], ["O", 0.2847, 0.7174, 0.911], ["O", 0.4806, 0.1866, 0.6466], ["P", 0.583, 0.8995, 0.6888], ["P", 0.569, 0.6281, 0.5127], ["O", 0.045, 0.9853, 0.4515], ["O", 0.0393, 0.0007, 0.9384], ["O", 0.8377, 0.3021, 0.987], ["P", 0.8357, 0.6684, 0.6804], ["O", 0.2972, 0.7918, 0.8468], ["O", 0.1457, 0.8662, 0.8934], ["O", 0.7449, 0.6501, 0.6547], ["O", 0.2606, 0.4042, 0.9502], ["P", 0.9805, 0.2375, 0.8865], ["P", 0.8163, 0.807, 0.8872], ["O", 0.6495, 0.2299, 0.5752], ["O", 0.3199, 0.3757, 0.722], ["O", 0.0176, 0.7448, 0.5509], ["O", 0.085, 0.6436, 0.4938], ["P", 0.4059, 0.3501, 0.5215], ["O", 0.2774, 0.7801, 0.6585], ["P", 0.4004, 0.4565, 0.6963], ["P", 0.1709, 0.1722, 0.6029], ["P", 0.3004, 0.3876, 0.9109], ["O", 0.0246, 0.4134, 0.9601], ["O", 0.9434, 0.3139, 0.667], ["O", 0.9466, 0.9538, 0.5562], ["O", 0.3374, 0.607, 0.5894], ["O", 0.9369, 0.797, 0.4905], ["O", 0.4406, 0.4222, 0.9123], ["O", 0.7674, 0.7681, 0.8506], ["O", 0.6833, 0.4463, 0.4368], ["Be", 0.3613, 0.6841, 0.4817], ["O", 0.6331, 0.0834, 0.483], ["O", 0.6455, 0.1737, 0.9849], ["O", 0.3215, 0.6495, 0.5213], ["P", 0.2877, 0.7489, 0.9529], ["O", 0.6147, 0.7513, 0.5215], ["P", 0.3975, 0.2628, 0.6287], ["O", 0.6316, 0.4427, 0.5897], ["O", 0.5796, 0.8187, 0.5825], ["O", 0.1822, 0.1439, 0.4409], ["P", 0.3504, 0.9187, 0.4538], ["P", 0.9492, 0.4464, 0.9278], ["O", 0.8152, 0.8032, 0.9791], ["O", 0.8482, 0.2905, 0.5978], ["O", 0.9078, 0.3288, 0.9111], ["O", 0.2502, 0.4875, 0.8888], ["P", 0.1855, 0.3676, 0.7285], ["O", 0.6146, 0.8438, 0.6482], ["O", 0.2429, 0.9683, 0.4761], ["P", 0.6685, 0.8279, 0.5515], ["P", 0.4157, 0.3577, 0.4448], ["O", 0.0836, 0.6753, 0.7684], ["P", 0.019, 0.5643, 0.6356], ["O", 0.6463, 0.8439, 0.717], ["P", 0.2255, 0.7806, 0.8779], ["P", 0.5766, 0.3417, 0.5762], ["O", 0.1205, 0.6673, 0.8666], ["O", 0.8901, 0.6079, 0.5197], ["O", 0.7961, 0.2657, 0.4445], ["O", 0.1508, 0.3083, 0.6895], ["O", 0.1286, 0.0571, 0.6051], ["Be", 0.8448, 0.0558, 0.9103], ["O", 0.0179, 0.5106, 0.9003], ["O", 0.3846, 0.8161, 0.4751], ["O", 0.6247, 0.0939, 0.4064], ["Be", 0.9338, 0.8285, 0.5739], ["O", 0.8472, 0.5128, 0.9406], ["O", 0.238, 0.8681, 0.9569], ["O", 0.9133, 0.9938, 0.6538], ["P", 0.0621, 0.3336, 0.6598], ["O", 0.1366, 0.4872, 0.7267], ["O", 0.2928, 0.3394, 0.436], ["O", 0.8006, 0.0986, 0.9464], ["O", 0.5736, 0.0167, 0.6088], ["O", 0.4579, 0.3104, 0.5928], ["Be", 0.8342, 0.8025, 0.4627], ["O", 0.77, 0.6644, 0.7912], ["O", 0.9484, 0.5914, 0.6703], ["O", 0.682, 0.5549, 0.5115], ["P", 0.9854, 0.7072, 0.5145], ["P", 0.3547, 0.8896, 0.6606], ["O", 0.0276, 0.1677, 0.9795], ["O", 0.4147, 0.7557, 0.9621], ["P", 0.7994, 0.5739, 0.4912], ["O", 0.0296, 0.8177, 0.8264], ["O", 0.8164, 0.0617, 0.5144], ["O", 0.4376, 0.0129, 0.4545], ["O", 0.7853, 0.6643, 0.4635], ["P", 0.1511, 0.7478, 0.6669], ["O", 0.0823, 0.8579, 0.6608], ["P", 0.798, 0.3917, 0.442], ["O", 0.8108, 0.9299, 0.8948], ["O", 0.1159, 0.0968, 0.5054], ["P", 0.1362, 0.6487, 0.4534], ["Be", 0.0951, 0.8765, 0.9347], ["O", 0.3446, 0.4467, 0.5438], ["P", 0.7886, 0.6398, 0.8301], ["O", 0.6381, 0.879, 0.9512]]}, "definitions": "The barrier for holes is the channel's valence edge less the insulator's, and that for electrons is the insulator's conduction edge less the channel's. By our own rule, the glass's valence edge passes over one filled level for every 20 anions, which in oxides usually puts it 0.2 to 0.7 eV under the highest, and with nitrogen can put it further. Its conduction edge passes over up to as many empty levels that are spread over fewer than ten atoms.", "run_times": ["r²SCAN and HSE06 on the channel's crystal in our DFT code (8 atoms): 322 s on 16 vCPUs (Intel Xeon).", "melt, quench and vibrations of the glass with PET-MAD, 6 runs (112 atoms): 1,100 to 1,653 s each on 4 vCPUs (Intel Xeon).", "r²SCAN relaxation of the glass in our DFT code, 6 runs (112 atoms): 494 to 1,144 s each on 16 vCPUs (AMD EPYC, Intel Xeon).", "levels of the glass in our DFT code, once with HSE06 and twice with dielectric-dependent PBE0, 6 runs (112 atoms): 180 to 362 s each on 16 vCPUs (AMD EPYC, Intel Xeon).", "melt and quench of the insulator on the channel with PET-MAD, 10 runs (260 atoms): 673 to 1,582 s each on 16 vCPUs (AMD EPYC, Intel Xeon).", "r²SCAN relaxation of the stack in our DFT code, 10 runs (260 atoms): 353 to 627 s each on 16 vCPUs (AMD EPYC, Intel Xeon)."]}